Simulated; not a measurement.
{"formula": "LaAcCuSe4", "space_group": "P2_1/m", "property": "electric field gradients and quadrupole couplings", "method": {"name": "r²SCAN+rVV10", "program": "dft", "known_error": "In our tests on 74 crystals, 83 quadrupole couplings of various elements lay typically 10% from the measured ones, and within 25% four times in five, though small ones can be far off."}, "notes": ["The gradients are for atoms at rest. Vzz is the tensor's principal value of largest size. A coupling is the size of eQVzz/h, for the isotope's tabulated quadrupole moment Q (Stone, IAEA, INDC(NDS)-0833, 2021). A site's number counts its element's sites in the structure's order.", "We haven't compared a gradient at Ac with measurement, so the known error doesn't cover it.", "The values leave out spin–orbit coupling."], "caution": "Some of these results are doubtful; see the notes after them.", "values": {"sites": {"La": {"Vzz_1e21_V_per_m2": 3.54, "asymmetry": 0.7, "isotope": "139La", "quadrupole_coupling_size_MHz": 17.6, "highest_NQR_line_MHz": 3.58}, "Cu": {"Vzz_1e21_V_per_m2": 3.87, "asymmetry": 0.8, "Vzz_axis": "along b", "isotope": "63Cu", "quadrupole_coupling_size_MHz": 20.6, "highest_NQR_line_MHz": 11.3}, "Ac": {"Vzz_1e21_V_per_m2": 7.64, "asymmetry": 0.42}, "Se1": {"Vzz_1e21_V_per_m2": 7.3, "asymmetry": 0.61}, "Se2": {"Vzz_1e21_V_per_m2": 8.13, "asymmetry": 0.44}, "Se3": {"Vzz_1e21_V_per_m2": 22.3, "asymmetry": 0.24}}}, "structure": {"cell": {"a": 7.17, "b": 6.043, "c": 8.656, "beta": 107.35}, "sites": [["La", "2e", 0.2377, 0.25, 0.438], ["Cu", "2e", 0.7501, 0.25, 0.3142], ["Ac", "2e", 0.232, 0.25, 0.931], ["Se", "2e", 0.9179, 0.25, 0.5971], ["Se", "2e", 0.9254, 0.25, 0.1169], ["Se", "4f", 0.4871, 0.5098, 0.2507]], "relaxed_in": "r²SCAN+rVV10", "starting_structure": "a calculated one from the Alexandria database"}, "ground_state": {"method": "r²SCAN+rVV10", "program": "dft", "energy_above_hull_meV_per_atom": 0, "magnetic_order": "none"}, "notes_on_the_results": {"notes": ["By Löwdin's projections, Cu's d orbitals hold 9.74 electrons, and dxy + dx²−y² − (dxz + dyz)/2 − dz² is +0.01, with z along the axis of Vzz. These counts move charge from anions to cations, so they compare only between sites with like neighbours, and to about 0.03 electron. A positive imbalance makes Vzz more positive, but uneven p orbitals, which aren't counted, often outweigh it.", "At La, Ac, Se1, Se2 and Se3, a coarser mesh of k-points may change the gradient by up to a quarter, or by 0.04 × 10²¹ V/m² where it is small."]}, "run_times": {"this_property": ["r²SCAN+rVV10 single point with electric field gradients, 2 runs (14 atoms): 56 s (240 k-points) and 96 s (528 k-points) on 16 vCPUs (Intel Xeon).", "r²SCAN+rVV10 single point (14 atoms, 240 k-points): 77 s on 16 vCPUs (Intel Xeon).", "Together these used 61 vCPU-minutes."]}}